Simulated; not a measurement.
{"formula": "CaCePt4", "space_group": "F-43m", "property": "electric field gradients and quadrupole couplings", "method": {"name": "r²SCAN", "program": "dft", "known_error": "These runs use the DFT code's usual PAW data, as the ground state did."}, "notes": ["The gradients are for atoms at rest. Vzz is the tensor's principal value of largest size. A coupling is the size of eQVzz/h, for the isotope's tabulated quadrupole moment Q (Stone, IAEA, INDC(NDS)-0833, 2021).", "Spin–orbit coupling is left out, which can move the gradients at and beside Ce and Pt. In our tests it moved some heavy elements' by next to nothing, and Bi's in Bi₂Se₃ by over half.", "We haven't compared a gradient at Pt with measurement, so the known error doesn't cover it.", "The gradients are those of the magnetic state, whose order, uneven filling of the orbitals or slight distortion can give a site a gradient or an asymmetry that the structure's symmetry forbids. Where it makes a site's atoms differ, the largest is given. An NQR line leaves out the hyperfine field of that order, which would split it.", "The remaining notes are on the crystal's structure and ground state.", "r²SCAN leaves the 4f electron of trivalent Ce at the Fermi level, which can make an insulator a metal. A partly filled 4f shell has several states in r²SCAN, and a calculation can end in one that is up to 0.1 eV per atom above the lowest.", "r²SCAN can give a metal moments that are too large, or that the real one lacks, and can choose the wrong order."], "caution": "Some of these results are doubtful; see the notes after them.", "values": {"sites": {"Ca": {"Vzz_1e21_V_per_m2": -0.01}, "Ce": {"Vzz_1e21_V_per_m2": null}, "Pt": {"Vzz_1e21_V_per_m2": -24.4, "asymmetry": 0.01, "Vzz_axis": "along ⟨111⟩"}}}, "structure": {"cell": {"a": 7.709}, "sites": [["Ca", "4a", 0, 0, 0], ["Ce", "4c", 0.25, 0.25, 0.25], ["Pt", "16e", 0.6254, 0.6254, 0.6254]], "relaxed_in": "r²SCAN", "starting_structure": "a calculated one from the Alexandria database"}, "ground_state": {"method": "r²SCAN", "program": "dft", "energy_above_hull_meV_per_atom": 0, "magnetic_order": "antiferromagnetic", "kind_of_order_is_decided_in_this_method": false}, "notes_on_the_results": {"notes": ["In 10²¹ V/m², Vzz comes out as −0.03 (asymmetry 0.00) at Ce. That isn't given as a value, since the f shell may be partly filled, and this calculation can't be relied on for which of its orbitals are filled.", "Among the atoms of Pt, Vzz lies along 4 different directions.", "By Löwdin's projections in the DFT code, Pt's d orbitals hold 8.98 electrons, and dxy + dx²−y² − (dxz + dyz)/2 − dz² is +0.12, with z along the axis of Vzz. These counts move charge from anions to cations, so they compare only between sites with like neighbours, and to about 0.03 electron. A positive imbalance makes Vzz more positive, but uneven p orbitals, which aren't counted, often outweigh it.", "The gradient at Pt is what is left of large parts that cancel.", "At Ca, a coarser mesh of k-points may change the gradient by up to a quarter, or by 0.04 × 10²¹ V/m² where it is small.", "At Ca the asymmetry comes out as 0.00, and 43Ca's coupling and highest NQR line as 0.0087 and 0.0019 MHz. Only Vzz is given as a value, and it shows only that the gradient is near zero, since in a metal so small a one may be mostly the k-mesh's noise.", "The remaining notes are on the crystal's structure and ground state.", "The magnetic order is undecided, since the states that were compared may fill their orbitals differently."]}, "run_times": {"this_property": ["r²SCAN single point with electric field gradients (12 atoms, 810 k-points, spin-polarised): 2.9 min on 4 vCPUs (Intel Xeon).", "r²SCAN single point with electric field gradients on a coarser k-mesh as a check (12 atoms, 392 k-points, spin-polarised): 2.4 min on 4 vCPUs (Intel Xeon).", "r²SCAN single point (12 atoms, 392 k-points, spin-polarised): 54 s on 16 vCPUs (AMD EPYC).", "Together these used 36 vCPU-minutes."]}}